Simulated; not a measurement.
{"formula": "Cs2SrMgSb2", "space_group": "Ibam", "property": "Bader charges", "method": {"name": "r²SCAN+rVV10, with Bader's analysis of the density", "program": "our DFT code", "known_error": "In our tests on over 100 crystals, our DFT code's and VASP's mean charges of an element differed by 0.01 e in the median, and by about 0.3 e at most, in perchlorates, where our DFT code's match a calculation with all the electrons."}, "notes": ["A Bader charge is not an oxidation state: in a salt it's usually smaller, and in an alloy it also counts how the atoms share the space.", "Our own script averages the atoms' charges, and gives any maximum of the density on a bond between two like atoms of a non-metal or metalloid to those atoms.", "The values leave out spin–orbit coupling.", "The remaining notes are on the crystal's structure and ground state.", "The gap in r²SCAN+rVV10 is typically 20 to 30% too narrow, by our tests."], "structure": {"cell": {"a": 7.589, "b": 17.316, "c": 7.547}, "sites": [["Cs", "8j", 0.2384, 0.3188, 0], ["Sr", "4a", 0, 0, 0.25], ["Mg", "4b", 0.5, 0, 0.25], ["Sb", "8j", 0.2197, 0.592, 0]], "relaxed_in": "r²SCAN+rVV10", "starting_structure": "a calculated one from the Alexandria database"}, "values": {"mean_charges_e": {"Cs": 0.69, "Sr": 1.32, "Mg": 1.5, "Sb": -2.1}, "mean_basin_volumes_Å3": {"Cs": 43.8, "Sr": 22.4, "Mg": 8.9, "Sb": 63.5}}, "ground_state": {"method": "r²SCAN+rVV10", "program": "our DFT code", "energy_above_hull_meV_per_atom": 23, "magnetic_order": "none"}, "run_times": {"this_property": ["Our DFT code, r²SCAN+rVV10 single point with Bader charges (12 atoms, 75 k-points): 60 s on 4 vCPUs (Intel Xeon)."]}}